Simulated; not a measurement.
{"property": "capture of carriers at a defect's level", "host": "Hf₀.₅Zr₀.₅O₂ in hafnia's polar orthorhombic form, with Hf and Zr in alternate (001) planes", "formula": "HfZrO4", "space_group": "Pc", "defect": "Ga on a site of Hf", "symbol": "Ga_Hf", "level": "(+1/0)", "method": "Every value is calculated by DFT, and not measured, in our plane-wave PAW DFT code. Each is under its method's name: the screened hybrid HSE06; DD-r²SCAN, which is r²SCAN with a share of 1/ε∞ = 0.205 of unscreened exact exchange; the middle-range hybrid HISS; or plain r²SCAN, whose gap is too narrow. The cell has 144 sites, on r²SCAN's lattice, with one mean-value k-point and smooth cutoffs centred on 510 eV (HSE06 and HISS) and 540 eV (DD-r²SCAN and r²SCAN). Each charge's start came from a search of many sites, shapes and spins in r²SCAN and HSE06, on an earlier build. HSE06 relaxed those starts. To find two states that a downhill path joins, one charge's structure is then given the other charge and relaxed. Each method relaxed both states at those spins, and followed each along the line through the minima, with closed shells kept unpolarised. Lower electronic states were searched for at both minima's structures, and not at the other points. The points take a looser SCF tolerance than the default, which moved a test's energy by under 0.2 meV. Where the carrier leaves its orbital on the defect, the difference of the two curves is extended as a straight line. Levels have Kumagai and Oba's correction (Phys. Rev. B 89, 195205), and count from that method's own band edges. The ions beyond the cell are added, as a second vibration that a point charge displaces, to the relaxation energies, Huang–Rhys factors, light, barriers and cross-sections. Cross-sections follow Alkauskas, Yan and Van de Walle (Phys. Rev. B 90, 075202), on each method's anharmonic curves. All take HSE06's electron–phonon coupling with the bands within 26 meV of the edge, uncorrected for the cell's charge, and a point charge's Sommerfeld factor at HSE06's harmonic mean mass. That analysis is by our own code. There is no spin–orbit coupling, dispersion term, vibrational entropy or narrowing of the gap by vibrations.", "lab_check": {"result": "This kind missed most of the marks that were set before it was compared with measurements. Only its levels passed. The figures are HSE06's, mostly for Si, Ge and GaN, and no gate oxide or silicon nitride was checked.", "levels": "Passed in HSE06 and DD-r²SCAN, and missed in the other two. 55 of 57 were found, and missed by 0.13 eV on average (10% of the gap), and by up to 0.67. DD-r²SCAN's missed by 0.13, HISS's by 0.18 and r²SCAN's by 0.28. Differences within a host missed by 0.14 eV, which is 90% of their mean size, though those over 0.2 eV had the right sign in 93% of pairs. The only three in oxides (Ga₂O₃ and ZnO) were all about 0.4 eV too shallow (34 to 71% of their depth). HSE06's gaps of GaN and AlN are 8% too narrow, and the other hybrids' 5 to 16% too wide. Oxides' gaps may be further off.", "relaxation_energies": "Missed. 20 were too large by 0.17 eV on average (53% of the measured mean), as an offset and not a factor, and the other hybrids' were larger still. In GaN about 0.07 eV of that comes from how the measured ones are defined. Changes within a host were good to 28%, and those over 0.1 eV had the right sign in 96% of pairs. Ten phonon energies were 37% too low, largely as they leave out the ions beyond the cell.", "light": "Missed. All 16 energies were too low, by 0.45 eV on average (17%; DD-r²SCAN's missed by 12% and HISS's by 11%) and by up to 1.3 in ZnO, though changes over 0.2 eV within a host all had the right sign. Ten widths in GaN were within 11% on average, but their order was unreliable.", "cross_sections": "Missed badly. 30 of 44 got a value. The 16 that release under three times their relaxation energy were off by a median factor of 10, and by up to 10⁵. The other 14 were off by a median factor of about 6,000, and by up to 10¹⁰ or more, nearly all too low, as were all 7 at attractive centres.", "barriers": "Missed. The cross-sections' own had a value for only 11, which missed by 0.02 eV on average, or as much as their size. Of the 16 classical barriers on the curves, 8 were under 0.1 eV, and the rest were 0.12 to 2.3 eV. So a high barrier or a small cross-section here doesn't show that the real capture is slow."}, "known_error": "A random sample, of 69 levels of 25 defects, was repeated in HSE06 in a cell about twice as large, at one k-point. In gaps over 2 eV the levels moved by 0.3% of the gap on average, the relaxation energies by 1.5% of their mean and the barriers by 5% of theirs. In narrower gaps those were 1.3%, 7% and 27%, the last mostly in a few cases. Cross-sections typically moved under twofold, but at worst by over 10⁵ (in Ge). By the later, fuller set of those repeats, about one in nine distances between the minima, and one in seven Huang–Rhys factors, moved by 10% or more. Searching 26 crossings in all coordinates changed their barriers by about 20% of their mean, and lowered 5 by over 0.1 eV. In a small cell, VASP's HSE06 repeated 172 sums of the two relaxation energies to 0.3% of their mean in the wider gaps, and to 0.5% in the narrower. In one more it ended in another electronic state, and was 55% higher. A barrier that rests on an extended curve is rough. Searching 61 defects again, with three times the random moves, found a lower state at 7 of their 183 stable charges (4%).", "definitions": "Q is the mass-weighted distance along the straight line from the higher charge's minimum (x = 0) to the lower's (x = 1). A charge's relaxation energy is its energy at the other's structure above its own minimum. Its phonon energy is from the cell's curvature along Q about that minimum, and its Huang–Rhys factor counts the phonons in its relaxation. A barrier on the curves is the least classical energy at which the two states meet, with the carrier at its band's edge. Tunnelling or a crossing off the line can make a real activation energy far lower, and a repulsive centre's field adds to it. Marcus's is (released − λ)²/4λ, for the mean relaxation energy λ, where the two are within twofold. A capture is inverted if it releases more than the final charge's relaxation energy. Light's energies are vertical ones, between the level and that band's edge. They're given where they lie in the gap and both charges keep the carrier on the defect, and don't show that it glows. A width is at half height, for a Gaussian. It takes one vibration along the line for all those in the cell, and so is narrower than they would give wherever soft and stiff ones both take part. A cross-section is for direct capture by many phonons alone, into one final structure, and is the coefficient over √(3kT/m), with the density-of-states mass. It leaves out capture through excited or hydrogen-like states, other vibrations, Auger capture and light, so a real one can be far larger. The carrier is taken to be in its band, though many oxides trap holes by themselves. A host's atom between the sites, with an empty site beside it, has sometimes just swung aside by about 1 Å, with its bonds whole. A small v is a vacancy.", "notes_with_values_in_HSE06_unless_they_name_another_method": ["In this host HSE06 traps a hole with no defect, about 0.35 eV from its band's edge. So a defect binds one only by as much as its level is deeper than that.", "Some of these results are doubtful; see the notes after them."], "band_gap_eV": {"HSE06": 5.62, "DD-r²SCAN": 6.33, "HISS": 6.49, "r²SCAN": 4.47}, "level_above_valence_band_eV": {"HSE06": 0.67, "DD-r²SCAN": 1.1, "HISS": 1.22, "r²SCAN": -0.13}, "distance_between_the_minima_u½Å": {"HSE06": 3.36, "DD-r²SCAN": 3.42, "HISS": 3.62, "r²SCAN": 3.22}, "longest_move_of_an_atom_Å": {"HSE06": 0.24, "DD-r²SCAN": 0.24, "HISS": 0.24, "r²SCAN": 0.39}, "part_of_each_relaxation_energy_from_ions_beyond_the_cell_eV": 0.29, "states": [{"charge": 1, "net_spin_μB": 2, "structure_in_HSE06": "One Ga lies on a 7-fold site of Hf, with 5 O at 1.90 to 2.03 Å.", "relaxation_is_a_rough_one_from_an_extended_curve_in": "HSE06, DD-r²SCAN and r²SCAN", "relaxation_energy_eV": {"HSE06": 1.16, "DD-r²SCAN": 1.28, "HISS": 1.39, "r²SCAN": 0.71}, "phonon_energy_meV": {"HSE06": 27, "DD-r²SCAN": 27, "HISS": 28, "r²SCAN": 19}, "Huang_Rhys_factor": {"HSE06": 36.0, "DD-r²SCAN": 40.0, "HISS": 44.0, "r²SCAN": 26.0}}, {"charge": 0, "net_spin_μB": 1, "structure_in_HSE06": "One Ga lies on a 7-fold site of Hf, with 5 O at 1.91 to 2.27 Å.", "relaxation_energy_eV": {"HSE06": 1.23, "DD-r²SCAN": 1.28, "HISS": 1.4, "r²SCAN": 0.94}, "phonon_energy_meV": {"HSE06": 29, "DD-r²SCAN": 29, "HISS": 28, "r²SCAN": 29}, "Huang_Rhys_factor": {"HSE06": 36.0, "DD-r²SCAN": 38.0, "HISS": 44.0, "r²SCAN": 26.0}}], "electron_capture": {"reaction": "Ga_Hf(+1) + e⁻ → Ga_Hf(0)", "centre": "attractive", "energy_released_eV": {"HSE06": 4.95, "DD-r²SCAN": 5.23, "HISS": 5.27, "r²SCAN": 4.6}, "barrier_rests_on_an_extended_curve_in": "HSE06, DD-r²SCAN, HISS and r²SCAN", "barrier_on_the_curves_eV": {"HSE06": "over 2.5", "DD-r²SCAN": "over 2.5", "HISS": "over 2.5", "r²SCAN": "over 2.5"}, "Marcus's_barrier_eV": {"HSE06": "over 2.5", "DD-r²SCAN": "over 2.5", "HISS": "over 2.5", "r²SCAN": "over 2.5"}, "emitted_light_eV": {"HSE06": 3.72, "DD-r²SCAN": 3.95, "HISS": 3.87, "r²SCAN": 3.66}, "its_width_at_0_K_eV": {"HSE06": 0.48, "DD-r²SCAN": 0.49, "HISS": 0.53, "r²SCAN": 0.45}, "doubts_on_the_cross_section": "In HSE06 the capture releases over three times its relaxation energy, where one vibration gives far too little, and other routes usually take over. An attractive centre often captures much faster through its hydrogen-like states.", "direct_multiphonon_cross_section_at_300_K_cm²": {"HSE06": "under 1e-24", "DD-r²SCAN": "under 1e-24"}, "in_HSE06": {"coupling_eV_per_u½Å": 0.0095, "coupling_taken_at": "Ga_Hf(+1)", "Sommerfeld_factor_at_300_K": 9.2}}, "hole_capture": {"reaction": "Ga_Hf(0) + h⁺ → Ga_Hf(+1)", "centre": "neutral", "energy_released_eV": {"HSE06": 0.67, "DD-r²SCAN": 1.1, "HISS": 1.22, "r²SCAN": -0.13}, "barrier_rests_on_an_extended_curve_in": "HSE06, DD-r²SCAN and r²SCAN", "barrier_on_the_curves_eV": {"HSE06": 0.06, "DD-r²SCAN": 0.01, "HISS": 0.01}, "Marcus's_barrier_eV": {"HSE06": 0.06, "DD-r²SCAN": 0.01, "HISS": 0.01, "r²SCAN": 0.28}, "absorbed_light_that_frees_the_carrier_eV": {"HSE06": 1.9, "DD-r²SCAN": 2.38, "HISS": 2.62, "r²SCAN": 0.81}, "direct_multiphonon_cross_section_at_300_K_cm²": {"HSE06": 7.1e-16, "DD-r²SCAN": 5e-15}, "its_range_among_the_hybrids_in_decades": 0.8, "in_HSE06": {"coupling_eV_per_u½Å": 0.014, "coupling_taken_at": "Ga_Hf(+1)", "Sommerfeld_factor_at_300_K": 1.0, "coefficient_at_300_K_cm³_per_s": 5.3e-09, "cross_section_cm²": {"150 K": 5.3e-16, "450 K": 8.2e-16}, "its_activation_energy_near_300_K_eV": 0.01}}, "agreement_between_methods": {"the_level_lies": {"in the gap's lower half": "HSE06, DD-r²SCAN and HISS", "outside the gap": "r²SCAN"}, "the_lower_barrier_on_the_curves_is": {"the hole's": "HSE06, DD-r²SCAN, HISS and r²SCAN"}, "the_electron's_capture_is": {"inverted": "HSE06, DD-r²SCAN, HISS and r²SCAN"}, "the_hole's_capture_is": {"not inverted": "HSE06, DD-r²SCAN, HISS and r²SCAN"}, "range_of_λ_among_the_hybrids_as_percent_of_its_mean": 16}, "atoms_in_HSE06": {"orbital_that_takes_the_carrier": "By Löwdin's projections at x = 0.5 and one k-point, which can make like atoms differ, it has 70% on O4 (mostly p), and 3% on the half of the atoms that is furthest from the defect.", "bonds_and_near_distances_that_change_most_Å_from_+1_to_0": ["O5–Ga1 2.032 → 2.271", "Hf1–O4 2.474 → 2.238", "Zr1–O4 2.352 → 2.145", "Zr1–O11 2.190 → 2.308", "Ga1–O4 2.007 → 1.911", "O10–Hf1 2.049 → 2.126"], "columns": "atom | place at x = 0, in Å from the defect's middle | move to x = 1, in Å | moments at x = 0 and 1, in μB | Bader charges likewise", "nearest_atoms": ["Ga1 | 0.00 0.00 0.00 | -0.12 -0.18 -0.09 | 0.01 0.01 | 2.04 2.02", "O1 | -1.40 0.84 0.98 | -0.01 -0.03 -0.03 | 0.00 0.00 | -1.36 -1.37", "O2 | 0.51 -1.22 1.43 | -0.01 0.02 0.05 | 0.04 0.01 | -1.34 -1.35", "O3 | 0.91 1.01 -1.42 | -0.05 -0.06 0.01 | 0.01 0.02 | -1.36 -1.36", "O4 | -0.80 -1.59 -0.94 | -0.06 -0.14 -0.01 | 0.84 0.02 | -0.80 -1.35", "O5 | 1.22 1.21 1.08 | 0.00 0.01 0.01 | 0.00 0.00 | -1.37 -1.36", "O6 | -1.77 0.92 -1.57 | -0.04 0.05 -0.02 | 0.03 0.00 | -1.33 -1.34", "O7 | 2.04 -1.25 -1.02 | -0.01 -0.04 -0.02 | 0.56 0.57 | -0.98 -0.98", "O8 | -3.52 -1.20 -0.96 | -0.06 0.02 0.01 | 0.03 0.00 | -1.37 -1.38", "Hf1 | -2.76 -2.88 -0.17 | 0.10 0.06 -0.04 | 0.00 0.00 | 2.77 2.78", "Zr1 | -0.34 -2.88 -2.85 | -0.03 0.07 0.11 | 0.00 0.00 | 2.73 2.74", "O9 | 4.23 -1.80 -0.97 | 0.00 -0.01 -0.01 | 0.35 0.33 | -1.17 -1.19", "O10 | -4.07 -3.88 1.05 | 0.03 0.03 -0.02 | 0.00 0.00 | -1.38 -1.38", "O11 | 1.21 -3.87 -4.04 | 0.01 0.00 0.01 | 0.00 0.00 | -1.38 -1.39"]}, "curves_in_HSE06": {"columns": "x | Q in u½Å | the cell's energy in eV above its own minimum, of Ga_Hf(+1) | of Ga_Hf(0). Brackets mark a point that the curve leaves out, as one charge's electrons are changing their state there or before it, and a dash one that wasn't obtained.", "points": ["-1.54 | -5.16 | 2.632 | –", "-1.16 | -3.89 | 1.420 | –", "-0.77 | -2.60 | 0.612 | –", "-0.39 | -1.30 | 0.147 | (1.552)", "0.00 | 0.00 | 0.000 | 0.945", "0.25 | 0.84 | 0.060 | 0.563", "0.50 | 1.68 | 0.234 | 0.262", "0.75 | 2.52 | 0.503 | 0.068", "1.00 | 3.36 | (0.739) | 0.000", "1.36 | 4.57 | (0.880) | 0.159", "1.70 | 5.69 | (1.319) | 0.623", "2.02 | 6.79 | (2.096) | 1.425", "2.34 | 7.87 | (3.273) | 2.629"]}, "host_crystal": {"primitive_cell_Å": ["0.0000 5.0511 0.0000", "-0.0077 0.0000 5.0781", "5.2654 0.0000 -0.0080"], "supercell_matrix": [[-2, 1, -1], [1, -2, -1], [-1, -2, 1]], "nearest_image_Å": 12.5, "means_over_directions_in_r²SCAN": {"optical_permittivity": 4.88, "static_permittivity": 23.6, "mean_longitudinal_optical_phonon_meV": 83}, "masses_of_one_band_and_valley_in_HSE06": {"electron": {"density_of_states": 1.8, "harmonic_mean": 1.8}, "hole": {"density_of_states": 2.5, "harmonic_mean": 1.7}}}, "notes_on_the_results": {"notes_with_values_in_HSE06_unless_they_name_another_method": ["The search for starts, in HSE06 or r²SCAN, met a state well under its own lowest Ga_Hf(+1), at this charge or another, in which the host had rearranged further or another defect had formed. That state wasn't taken as a start.", "This Ga_Hf(0) lies 0.11 eV above the lowest that was found at that charge, and so is metastable. The level between the two charges' lowest states is at 0.56 eV from the valence band's edge.", "The search for starts, in HSE06 or r²SCAN, met a state well under its own lowest Ga_Hf(0), at this charge or another, in which the host had rearranged further or another defect had formed. That state wasn't taken as a start.", "In HISS and r²SCAN an atom ended over 0.25 Å from its start, so the values are for another structure than HSE06's.", "In r²SCAN the level lies outside the gap, so one of the two charges would give up its carrier to a band.", "With no defect, this host traps two holes in HSE06 as an O–O bond, and this level is little deeper than that, if at all. "]}, "run_times": ["HSE06 relaxation and search for lower electronic states in our DFT code, 4 runs (144 atoms): 33 to 59 s each on one H100.", "HSE06 in our DFT code: both charges' relaxations, the points of both curves, and the searches for lower electronic states (144 atoms): 282 s on one H100.", "HSE06 relaxation of the perfect supercell, and band edges in the primitive cell, in our DFT code (144 atoms): 24 s on one H200.", "HSE06 electron–phonon couplings with the band edges in our DFT code (144 atoms): 130 s on one H100.", "DD-r²SCAN in our DFT code: both charges' relaxations, the points of both curves, and the searches for lower electronic states (144 atoms): 342 s on one H100.", "DD-r²SCAN relaxation of the perfect supercell, and band edges in the primitive cell, in our DFT code (144 atoms): 24 s on one H200.", "HISS in our DFT code: both charges' relaxations, the points of both curves, and the searches for lower electronic states (144 atoms): 391 s on one H100.", "HISS relaxation of the perfect supercell, and band edges in the primitive cell, in our DFT code (144 atoms): 34 s on one H200.", "r²SCAN in our DFT code: both charges' relaxations, the points of both curves, and the searches for lower electronic states (144 atoms): 963 s on 32 vCPUs (AMD EPYC).", "r²SCAN relaxation of the perfect supercell, and band edges in the primitive cell, in our DFT code (144 atoms): 17 s on 32 vCPUs (AMD EPYC)."]}